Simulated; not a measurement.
{"formula": "SnTaS4", "space_group": "C2/m", "property": "Bader charges", "method": {"name": "r²SCAN+rVV10, with Bader's analysis of the density", "program": "our DFT code", "known_error": "In our tests on over 100 crystals, our DFT code's and VASP's mean charges of an element differed by 0.01 e in the median, and by about 0.3 e at most, in perchlorates, where our DFT code's match a calculation with all the electrons."}, "notes": ["Sites are numbered by element in the order of the structure's list, and are given only where an element's atoms differ by 0.05 e or more.", "A Bader charge is not an oxidation state: in a salt it's usually smaller, and in an alloy it also counts how the atoms share the space.", "Our own script averages the atoms' charges, and gives any maximum of the density on a bond between two like atoms of a non-metal or metalloid to those atoms.", "Electrons between the atoms, as in an electride, count as an atom's unless the density has a maximum there.", "The values leave out spin–orbit coupling."], "values": {"mean_charges_e": {"Sn": 1.53, "Ta": 2.14, "S": -0.92}, "charges_of_unlike_sites_e": {"S1": -0.95, "S2": -0.88}, "mean_basin_volumes_Å3": {"Sn": 15.5, "Ta": 12.3, "S": 26.1}}, "structure": {"cell": {"a": 13.162, "b": 3.541, "c": 6.467, "beta": 118.77}, "sites": [["Sn", "2a", 0, 0, 0], ["Ta", "2d", 0, 0.5, 0.5], ["S", "4i", 0.1228, 0, 0.7772], ["S", "4i", 0.3769, 0, 0.688]], "relaxed_in": "r²SCAN+rVV10", "starting_structure": "a calculated one from the Open Quantum Materials Database"}, "ground_state": {"method": "r²SCAN+rVV10", "program": "our DFT code", "energy_above_hull_meV_per_atom": 57, "magnetic_order": "none"}, "run_times": {"this_property": ["Our DFT code, r²SCAN+rVV10 single point with Bader charges (6 atoms, 768 k-points): 7 s on 16 vCPUs (AMD EPYC)."]}}